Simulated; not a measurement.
{"material": "amorphous La₀.₉Si₀.₁O₁.₅₅ on GaN", "family": "amorphous insulators on GaN and silicon carbide", "design": {"channel": "GaN", "host": "La", "guest": "Si", "share": 0.1, "nitrogen": 0}, "what": "one periodic stack of amorphous La₀.₉Si₀.₁O₁.₅₅ and GaN(0001), with two interfaces", "formula": "Ga120La34H18N120O68Si4", "method": "Quenched from the melt with the learned potential PET-MAD, and partly relaxed in r²SCAN with the channel's inner planes held. The barriers use this stack's line-up, HSE06 edges for the channel, and dielectric-dependent PBE0 edges for the vibrating glass. The channel is two mirrored halves, whose backs are capped with hydrogen and face each other across a gap.", "check_against_measurements": {"summary": "Barriers for holes were compared with 18 photoemission values from three groups, mostly of simple oxides on GaN. A change of insulator within one group's values was 0.63 eV off, against 1.03 eV for predicting no change, but among the metal oxides alone it was hardly better than predicting no change. Barriers for electrons failed the same check (1.6 eV off, no better than no change), and oxynitrides, the interface's own dipole and the other properties are unchecked.", "properties": {"barrier for holes": {"bar": "missed, with an error in a change of 0.63 eV, where 0.5 was allowed and predicting no change gives 1.03", "least_change_taken_as_resolved": "0.65 eV"}}, "failed": {"barrier for electrons": "an error in a change of 1.63 eV, against a bar of 0.50 and 1.60 for predicting no change"}}, "known_limit": "Against 12 measured cases on GaN and SiC, ten of this method's conduction edges were within about 0.8 eV, as often high as low. MgO's was about 3 eV too low, and that of an oxide of Al and Ti 1.5 eV too high. So a change in the barrier for electrons between insulators was no better than predicting none.", "caveats": ["By our own rule, a cell is partly crystallised if its cations' strongest Bragg peak is over half a perfect crystal's. Glassy ones have 0.15 to 0.4 of it, and some lie between.", "The hybrid's gaps of these glasses can miss those of real films by about 2 eV either way. Silica's is 9.9 eV against a measured 8.9 (Afanas'ev and Stesmans, 2000), and MgO's barriers on GaN are 2.3 eV for holes and 0.1 for electrons, against a measured 1.2 and 2.8 (Supardan and colleagues, 2019)."], "against_photoemission": "This very pair wasn't compared. In the check's La₂O₃ on GaN, the barrier for holes is 0.97 eV below one group's measured value. This design may miss by another amount.", "quench_ps": 13.8, "partly_crystallised": false, "strongest_bragg_peak_of_the_cations": 0.486, "barriers_ev": {"electrons": 2.487, "holes": -0.21}, "r2scan_gap_at_one_k_point_ev": 1.516, "largest_force_left_ev_angstrom": 0.446, "structure_from_learned_potential": {"lattice_angstrom": [[9.567, 5.524, 0.0], [-9.567, 5.524, 0.0], [0.0, 0.0, 47.127]], "sites_fractional": [["Ga", 0.0002, 0.4998, 0.5944], ["Ga", 0.1662, 0.8294, 0.597], ["Ga", 0.997, 0.0012, 0.5961], ["Ga", 0.1628, 0.3298, 0.5958], ["Ga", 0.3342, 0.6636, 0.595], ["Ga", 0.3272, 0.159, 0.5977], ["Ga", 0.498, 0.4932, 0.5838], ["Ga", 0.6651, 0.8284, 0.5945], ["Ga", 0.4995, 0.9986, 0.5983], ["Ga", 0.6697, 0.3319, 0.5917], ["Ga", 0.8319, 0.6623, 0.5957], ["Ga", 0.832, 0.1654, 0.5941], ["N", 0.168, 0.6648, 0.5818], ["N", 0.3331, 0.997, 0.583], ["N", 0.1659, 0.1648, 0.5823], ["N", 0.3296, 0.4933, 0.5808], ["N", 0.4997, 0.8328, 0.5823], ["N", 0.4962, 0.3243, 0.5814], ["N", 0.6666, 0.6623, 0.5806], ["N", 0.8305, 0.9963, 0.5814], ["N", 0.6644, 0.1618, 0.5815], ["N", 0.8347, 0.5006, 0.58], ["N", 0.9976, 0.8328, 0.5837], ["N", 0.9993, 0.3329, 0.5814], ["Ga", 0.1666, 0.667, 0.5403], ["Ga", 0.3336, 0.9992, 0.5412], ["Ga", 0.1668, 0.1663, 0.5407], ["Ga", 0.3295, 0.4993, 0.5387], ["Ga", 0.4999, 0.8342, 0.5407], ["Ga", 0.4989, 0.3285, 0.5387], ["Ga", 0.67, 0.6693, 0.5386], ["Ga", 0.8338, 0.9999, 0.54], ["Ga", 0.666, 0.1643, 0.54], ["Ga", 0.8344, 0.5009, 0.5393], ["Ga", 0.0005, 0.8339, 0.5411], ["Ga", 0.9997, 0.3335, 0.54], ["N", 0.0, 0.5, 0.5267], ["N", 0.1667, 0.8333, 0.5267], ["N", 0.0, 0.0, 0.5267], ["N", 0.1667, 0.3333, 0.5267], ["N", 0.3333, 0.6667, 0.5267], ["N", 0.3333, 0.1667, 0.5267], ["N", 0.5, 0.5, 0.5267], ["N", 0.6667, 0.8333, 0.5267], ["N", 0.5, 0.0, 0.5267], ["N", 0.6667, 0.3333, 0.5267], ["N", 0.8333, 0.6667, 0.5267], ["N", 0.8333, 0.1667, 0.5267], ["Ga", 0.0, 0.5, 0.4851], ["Ga", 0.1667, 0.8333, 0.4851], ["Ga", 0.0, 0.0, 0.4851], ["Ga", 0.1667, 0.3333, 0.4851], ["Ga", 0.3333, 0.6667, 0.4851], ["Ga", 0.3333, 0.1667, 0.4851], ["Ga", 0.5, 0.5, 0.4851], ["Ga", 0.6667, 0.8333, 0.4851], ["Ga", 0.5, 0.0, 0.4851], ["Ga", 0.6667, 0.3333, 0.4851], ["Ga", 0.8333, 0.6667, 0.4851], ["Ga", 0.8333, 0.1667, 0.4851], ["N", 0.1667, 0.6667, 0.4716], ["N", 0.3333, 1.0, 0.4716], ["N", 0.1667, 0.1667, 0.4716], ["N", 0.3333, 0.5, 0.4716], ["N", 0.5, 0.8333, 0.4716], ["N", 0.5, 0.3333, 0.4716], ["N", 0.6667, 0.6667, 0.4716], ["N", 0.8333, 1.0, 0.4716], ["N", 0.6667, 0.1667, 0.4716], ["N", 0.8333, 0.5, 0.4716], ["N", 0.0, 0.8333, 0.4716], ["N", 1.0, 0.3333, 0.4716], ["Ga", 0.1667, 0.6667, 0.43], ["Ga", 0.3333, 1.0, 0.43], ["Ga", 0.1667, 0.1667, 0.43], ["Ga", 0.3333, 0.5, 0.43], ["Ga", 0.5, 0.8333, 0.43], ["Ga", 0.5, 0.3333, 0.43], ["Ga", 0.6667, 0.6667, 0.43], ["Ga", 0.8333, 1.0, 0.43], ["Ga", 0.6667, 0.1667, 0.43], ["Ga", 0.8333, 0.5, 0.43], ["Ga", 0.0, 0.8333, 0.43], ["Ga", 1.0, 0.3333, 0.43], ["N", 0.0, 0.5, 0.4164], ["N", 0.1667, 0.8333, 0.4164], ["N", 0.0, 0.0, 0.4164], ["N", 0.1667, 0.3333, 0.4164], ["N", 0.3333, 0.6667, 0.4164], ["N", 0.3333, 0.1667, 0.4164], ["N", 0.5, 0.5, 0.4164], ["N", 0.6667, 0.8333, 0.4164], ["N", 0.5, 0.0, 0.4164], ["N", 0.6667, 0.3333, 0.4164], ["N", 0.8333, 0.6667, 0.4164], ["N", 0.8333, 0.1667, 0.4164], ["Ga", 0.0, 0.5, 0.3749], ["Ga", 0.1667, 0.8333, 0.3749], ["Ga", 0.0, 0.0, 0.3749], ["Ga", 0.1667, 0.3333, 0.3749], ["Ga", 0.3333, 0.6667, 0.3749], ["Ga", 0.3333, 0.1667, 0.3749], ["Ga", 0.5, 0.5, 0.3749], ["Ga", 0.6667, 0.8333, 0.3749], ["Ga", 0.5, 0.0, 0.3749], ["Ga", 0.6667, 0.3333, 0.3749], ["Ga", 0.8333, 0.6667, 0.3749], ["Ga", 0.8333, 0.1667, 0.3749], ["N", 0.1667, 0.6667, 0.3613], ["N", 0.3333, 1.0, 0.3613], ["N", 0.1667, 0.1667, 0.3613], ["N", 0.3333, 0.5, 0.3613], ["N", 0.5, 0.8333, 0.3613], ["N", 0.5, 0.3333, 0.3613], ["N", 0.6667, 0.6667, 0.3613], ["N", 0.8333, 1.0, 0.3613], ["N", 0.6667, 0.1667, 0.3613], ["N", 0.8333, 0.5, 0.3613], ["N", 0.0, 0.8333, 0.3613], ["N", 1.0, 0.3333, 0.3613], ["H", 0.3333, 1.0, 0.3397], ["H", 0.1667, 0.1667, 0.3397], ["H", 0.3333, 0.5, 0.3397], ["H", 0.5, 0.8333, 0.3397], ["H", 0.6667, 0.6667, 0.3397], ["H", 0.6667, 0.1667, 0.3397], ["H", 0.8333, 0.5, 0.3397], ["H", 0.0, 0.8333, 0.3397], ["H", 1.0, 0.3333, 0.3397], ["Ga", 0.0078, 0.4978, 0.9974], ["Ga", 0.1658, 0.8344, 0.0003], ["Ga", 0.9967, 0.997, 0.0028], ["Ga", 0.166, 0.3285, 0.9993], ["Ga", 0.3352, 0.6676, 0.0084], ["Ga", 0.3346, 0.1631, 0.0037], ["Ga", 0.5014, 0.4967, 0.0027], ["Ga", 0.6663, 0.8224, 0.9982], ["Ga", 0.5021, 0.9976, 0.9982], ["Ga", 0.6706, 0.3334, 0.9983], ["Ga", 0.8351, 0.6613, 0.0043], ["Ga", 0.8332, 0.162, 0.9956], ["N", 0.1674, 0.668, 0.0134], ["N", 0.3347, 0.9952, 0.0135], ["N", 0.1656, 0.1647, 0.0142], ["N", 0.3311, 0.4968, 0.0136], ["N", 0.5042, 0.8326, 0.0136], ["N", 0.5037, 0.3312, 0.0147], ["N", 0.6667, 0.6607, 0.0149], ["N", 0.8274, 0.9949, 0.0127], ["N", 0.6688, 0.1647, 0.0118], ["N", 0.8405, 0.4954, 0.0133], ["N", 0.0013, 0.8323, 0.0156], ["N", 0.0007, 0.3281, 0.012], ["Ga", 0.164, 0.6664, 0.0559], ["Ga", 0.334, 0.9987, 0.0553], ["Ga", 0.1662, 0.1666, 0.0558], ["Ga", 0.3325, 0.4974, 0.0563], ["Ga", 0.5033, 0.8362, 0.0558], ["Ga", 0.5019, 0.3332, 0.0558], ["Ga", 0.6668, 0.667, 0.056], ["Ga", 0.8318, 0.0002, 0.0545], ["Ga", 0.6678, 0.1669, 0.0538], ["Ga", 0.8339, 0.4979, 0.055], ["Ga", 0.0006, 0.8337, 0.0564], ["Ga", 0.9991, 0.3318, 0.0541], ["N", 0.0, 0.5, 0.0687], ["N", 0.1667, 0.8333, 0.0687], ["N", 0.0, 0.0, 0.0687], ["N", 0.1667, 0.3333, 0.0687], ["N", 0.3333, 0.6667, 0.0687], ["N", 0.3333, 0.1667, 0.0687], ["N", 0.5, 0.5, 0.0687], ["N", 0.6667, 0.8333, 0.0687], ["N", 0.5, 0.0, 0.0687], ["N", 0.6667, 0.3333, 0.0687], ["N", 0.8333, 0.6667, 0.0687], ["N", 0.8333, 0.1667, 0.0687], ["Ga", 0.0, 0.5, 0.1102], ["Ga", 0.1667, 0.8333, 0.1102], ["Ga", 0.0, 0.0, 0.1102], ["Ga", 0.1667, 0.3333, 0.1102], ["Ga", 0.3333, 0.6667, 0.1102], ["Ga", 0.3333, 0.1667, 0.1102], ["Ga", 0.5, 0.5, 0.1102], ["Ga", 0.6667, 0.8333, 0.1102], ["Ga", 0.5, 0.0, 0.1102], ["Ga", 0.6667, 0.3333, 0.1102], ["Ga", 0.8333, 0.6667, 0.1102], ["Ga", 0.8333, 0.1667, 0.1102], ["N", 0.1667, 0.6667, 0.1238], ["N", 0.3333, 1.0, 0.1238], ["N", 0.1667, 0.1667, 0.1238], ["N", 0.3333, 0.5, 0.1238], ["N", 0.5, 0.8333, 0.1238], ["N", 0.5, 0.3333, 0.1238], ["N", 0.6667, 0.6667, 0.1238], ["N", 0.8333, 1.0, 0.1238], ["N", 0.6667, 0.1667, 0.1238], ["N", 0.8333, 0.5, 0.1238], ["N", 0.0, 0.8333, 0.1238], ["N", 1.0, 0.3333, 0.1238], ["Ga", 0.1667, 0.6667, 0.1653], ["Ga", 0.3333, 1.0, 0.1653], ["Ga", 0.1667, 0.1667, 0.1653], ["Ga", 0.3333, 0.5, 0.1653], ["Ga", 0.5, 0.8333, 0.1653], ["Ga", 0.5, 0.3333, 0.1653], ["Ga", 0.6667, 0.6667, 0.1653], ["Ga", 0.8333, 1.0, 0.1653], ["Ga", 0.6667, 0.1667, 0.1653], ["Ga", 0.8333, 0.5, 0.1653], ["Ga", 0.0, 0.8333, 0.1653], ["Ga", 1.0, 0.3333, 0.1653], ["N", 0.0, 0.5, 0.1789], ["N", 0.1667, 0.8333, 0.1789], ["N", 0.0, 0.0, 0.1789], ["N", 0.1667, 0.3333, 0.1789], ["N", 0.3333, 0.6667, 0.1789], ["N", 0.3333, 0.1667, 0.1789], ["N", 0.5, 0.5, 0.1789], ["N", 0.6667, 0.8333, 0.1789], ["N", 0.5, 0.0, 0.1789], ["N", 0.6667, 0.3333, 0.1789], ["N", 0.8333, 0.6667, 0.1789], ["N", 0.8333, 0.1667, 0.1789], ["Ga", 0.0, 0.5, 0.2204], ["Ga", 0.1667, 0.8333, 0.2204], ["Ga", 0.0, 0.0, 0.2204], ["Ga", 0.1667, 0.3333, 0.2204], ["Ga", 0.3333, 0.6667, 0.2204], ["Ga", 0.3333, 0.1667, 0.2204], ["Ga", 0.5, 0.5, 0.2204], ["Ga", 0.6667, 0.8333, 0.2204], ["Ga", 0.5, 0.0, 0.2204], ["Ga", 0.6667, 0.3333, 0.2204], ["Ga", 0.8333, 0.6667, 0.2204], ["Ga", 0.8333, 0.1667, 0.2204], ["N", 0.1667, 0.6667, 0.234], ["N", 0.3333, 1.0, 0.234], ["N", 0.1667, 0.1667, 0.234], ["N", 0.3333, 0.5, 0.234], ["N", 0.5, 0.8333, 0.234], ["N", 0.5, 0.3333, 0.234], ["N", 0.6667, 0.6667, 0.234], ["N", 0.8333, 1.0, 0.234], ["N", 0.6667, 0.1667, 0.234], ["N", 0.8333, 0.5, 0.234], ["N", 0.0, 0.8333, 0.234], ["N", 1.0, 0.3333, 0.234], ["H", 0.3333, 1.0, 0.2557], ["H", 0.1667, 0.1667, 0.2557], ["H", 0.3333, 0.5, 0.2557], ["H", 0.5, 0.8333, 0.2557], ["H", 0.6667, 0.6667, 0.2557], ["H", 0.6667, 0.1667, 0.2557], ["H", 0.8333, 0.5, 0.2557], ["H", 0.0, 0.8333, 0.2557], ["H", 1.0, 0.3333, 0.2557], ["O", 0.886, 0.0196, 0.827], ["La", 0.3146, 0.1954, 0.8689], ["O", 0.7062, 0.9566, 0.7106], ["La", 0.097, 0.1389, 0.7979], ["O", 0.1361, 0.3165, 0.635], ["O", 0.3368, 0.1796, 0.9647], ["O", 0.6656, 0.7949, 0.6328], ["La", 0.6188, 0.0685, 0.7371], ["O", 0.1116, 0.5771, 0.7093], ["O", 0.7294, 0.4372, 0.9008], ["La", 0.5132, 0.2085, 0.6642], ["O", 0.5054, 0.4115, 0.6836], ["O", 0.4885, 0.7123, 0.6828], ["O", 0.6363, 0.7716, 0.9611], ["O", 0.0879, 0.5591, 0.9011], ["O", 0.8079, 0.6211, 0.6345], ["O", 0.0775, 0.5939, 0.7978], ["La", 0.4612, 0.1266, 0.8014], ["O", 0.6904, 0.3493, 0.6306], ["La", 0.0515, 0.3528, 0.7202], ["La", 0.1029, 0.7611, 0.7333], ["La", 0.2567, 0.5485, 0.9265], ["O", 0.1638, 0.8188, 0.6355], ["O", 0.2205, 0.3815, 0.813], ["O", 0.342, 0.6308, 0.6325], ["La", 0.7255, 0.4472, 0.7205], ["O", 0.3394, 0.0236, 0.8958], ["La", 0.7876, 0.6725, 0.7816], ["La", 0.6679, 0.9529, 0.6624], ["O", 0.0918, 0.0816, 0.8821], ["La", 0.1224, 0.9538, 0.6688], ["La", 0.7147, 0.4372, 0.8504], ["O", 0.1683, 0.1056, 0.7075], ["O", 0.5902, 0.5238, 0.7496], ["O", 0.394, 0.3181, 0.9187], ["La", 0.0125, 0.1334, 0.9224], ["La", 0.3553, 0.2875, 0.7257], ["O", 0.2519, 0.8724, 0.6934], ["O", 0.6579, 0.1219, 0.9045], ["O", 0.8494, 0.1638, 0.9566], ["O", 0.9775, 0.5085, 0.6334], ["O", 0.0263, 0.8764, 0.7736], ["La", 0.9278, 0.978, 0.7283], ["O", 0.8709, 0.3487, 0.838], ["O", 0.3911, 0.7683, 0.9064], ["O", 0.4948, 0.9838, 0.9596], ["La", 0.5027, 0.5715, 0.6522], ["O", 0.529, 0.6646, 0.806], ["O", 0.2845, 0.4598, 0.886], ["Si", 0.9796, 0.8276, 0.9529], ["Si", 0.8284, 0.4895, 0.6444], ["O", 0.4707, 0.4694, 0.9636], ["La", 0.4495, 0.4298, 0.796], ["O", 0.6655, 0.394, 0.7988], ["O", 0.889, 0.5739, 0.7546], ["O", 0.006, 0.1778, 0.756], ["Si", 0.3492, 0.3196, 0.951], ["La", 0.8708, 0.3698, 0.9274], ["Si", 0.9967, 0.1801, 0.6472], ["O", 0.5364, 0.2029, 0.7153], ["La", 0.8948, 0.8627, 0.8692], ["O", 0.8531, 0.6813, 0.9652], ["La", 0.1633, 0.7951, 0.9086], ["O", 0.8175, 0.9853, 0.8978], ["O", 0.0983, 0.8041, 0.8646], ["O", 0.9966, 0.0362, 0.6357], ["O", 0.3454, 0.8841, 0.8097], ["La", 0.1012, 0.8091, 0.8168], ["La", 0.305, 0.6555, 0.794], ["O", 0.838, 0.6803, 0.8312], ["O", 0.9841, 0.9692, 0.9634], ["O", 0.3348, 0.2151, 0.7733], ["O", 0.7427, 0.8357, 0.7608], ["La", 0.8624, 0.3768, 0.7861], ["O", 0.329, 0.1586, 0.6366], ["O", 0.8233, 0.2989, 0.7369], ["O", 0.9562, 0.8112, 0.919], ["O", 0.5234, 0.0153, 0.6375], ["O", 0.85, 0.1608, 0.6334], ["O", 0.6633, 0.6901, 0.892], ["O", 0.2379, 0.0706, 0.8257], ["La", 0.6216, 0.9089, 0.9271], ["O", 0.9615, 0.8049, 0.7062], ["O", 0.5403, 0.155, 0.8468], ["O", 0.2984, 0.4647, 0.7378], ["La", 0.1068, 0.4524, 0.8566], ["O", 0.4641, 0.8248, 0.758], ["La", 0.4852, 0.6259, 0.8598], ["La", 0.7774, 0.1283, 0.8636], ["La", 0.407, 0.9069, 0.8602], ["O", 0.6674, 0.1176, 0.7853], ["O", 0.9666, 0.2791, 0.8942], ["La", 0.6734, 0.9157, 0.8007], ["O", 0.6774, 0.3525, 0.9595], ["O", 0.9732, 0.1739, 0.6811], ["O", 0.0577, 0.5062, 0.96], ["O", 0.8083, 0.4526, 0.6772], ["O", 0.5996, 0.8908, 0.85], ["O", 0.3022, 0.6639, 0.8439], ["O", 0.1285, 0.8357, 0.9611], ["La", 0.5042, 0.1586, 0.93], ["La", 0.2208, 0.6853, 0.6659], ["O", 0.2034, 0.3226, 0.9582], ["La", 0.6704, 0.5691, 0.9296], ["La", 0.5217, 0.6888, 0.7315], ["O", 0.4924, 0.4161, 0.8452]]}, "structure_after_r2scan": {"lattice_angstrom": [[9.567, 5.524, 0.0], [-9.567, 5.524, 0.0], [0.0, 0.0, 47.127]], "sites_fractional": [["Ga", 0.9989, 0.5013, 0.5955], ["Ga", 0.1652, 0.8328, 0.5974], ["Ga", 0.9965, 0.0059, 0.5957], ["Ga", 0.1657, 0.3345, 0.5948], ["Ga", 0.3332, 0.6668, 0.5956], ["Ga", 0.3288, 0.1633, 0.5978], ["Ga", 0.4994, 0.4961, 0.5847], ["Ga", 0.6669, 0.8338, 0.5944], ["Ga", 0.4982, 0.9992, 0.5983], ["Ga", 0.6681, 0.3324, 0.5937], ["Ga", 0.8307, 0.6623, 0.5968], ["Ga", 0.8343, 0.1717, 0.5929], ["N", 0.1663, 0.6672, 0.5821], ["N", 0.3328, 0.9998, 0.5828], ["N", 0.1668, 0.1676, 0.5817], ["N", 0.3322, 0.4982, 0.5807], ["N", 0.4996, 0.8344, 0.5819], ["N", 0.4975, 0.3275, 0.5813], ["N", 0.6673, 0.6655, 0.5808], ["N", 0.8313, 0.0016, 0.5808], ["N", 0.6637, 0.1642, 0.5815], ["N", 0.8324, 0.5007, 0.5804], ["N", 0.9954, 0.8348, 0.5839], ["N", 0.0022, 0.3382, 0.5806], ["Ga", 0.1661, 0.667, 0.5409], ["Ga", 0.3336, 0.9995, 0.5415], ["Ga", 0.167, 0.1665, 0.5407], ["Ga", 0.3301, 0.4999, 0.5391], ["Ga", 0.4998, 0.8346, 0.5409], ["Ga", 0.4992, 0.3289, 0.5393], ["Ga", 0.6701, 0.6694, 0.5392], ["Ga", 0.8337, 0.0004, 0.54], ["Ga", 0.6655, 0.1649, 0.5404], ["Ga", 0.8339, 0.5006, 0.54], ["Ga", 0.0, 0.8338, 0.5416], ["Ga", 0.0002, 0.3346, 0.5399], ["N", 0.0, 0.5, 0.5267], ["N", 0.1667, 0.8333, 0.5267], ["N", 0.0, 0.0, 0.5267], ["N", 0.1667, 0.3333, 0.5267], ["N", 0.3333, 0.6667, 0.5267], ["N", 0.3333, 0.1667, 0.5267], ["N", 0.5, 0.5, 0.5267], ["N", 0.6667, 0.8333, 0.5267], ["N", 0.5, 0.0, 0.5267], ["N", 0.6667, 0.3333, 0.5267], ["N", 0.8333, 0.6667, 0.5267], ["N", 0.8333, 0.1667, 0.5267], ["Ga", 0.0, 0.5, 0.4851], ["Ga", 0.1667, 0.8333, 0.4851], ["Ga", 0.0, 0.0, 0.4851], ["Ga", 0.1667, 0.3333, 0.4851], ["Ga", 0.3333, 0.6667, 0.4851], ["Ga", 0.3333, 0.1667, 0.4851], ["Ga", 0.5, 0.5, 0.4851], ["Ga", 0.6667, 0.8333, 0.4851], ["Ga", 0.5, 0.0, 0.4851], ["Ga", 0.6667, 0.3333, 0.4851], ["Ga", 0.8333, 0.6667, 0.4851], ["Ga", 0.8333, 0.1667, 0.4851], ["N", 0.1667, 0.6667, 0.4716], ["N", 0.3333, 1.0, 0.4716], ["N", 0.1667, 0.1667, 0.4716], ["N", 0.3333, 0.5, 0.4716], ["N", 0.5, 0.8333, 0.4716], ["N", 0.5, 0.3333, 0.4716], ["N", 0.6667, 0.6667, 0.4716], ["N", 0.8333, 1.0, 0.4716], ["N", 0.6667, 0.1667, 0.4716], ["N", 0.8333, 0.5, 0.4716], ["N", 0.0, 0.8333, 0.4716], ["N", 1.0, 0.3333, 0.4716], ["Ga", 0.1667, 0.6667, 0.43], ["Ga", 0.3333, 1.0, 0.43], ["Ga", 0.1667, 0.1667, 0.43], ["Ga", 0.3333, 0.5, 0.43], ["Ga", 0.5, 0.8333, 0.43], ["Ga", 0.5, 0.3333, 0.43], ["Ga", 0.6667, 0.6667, 0.43], ["Ga", 0.8333, 1.0, 0.43], ["Ga", 0.6667, 0.1667, 0.43], ["Ga", 0.8333, 0.5, 0.43], ["Ga", 0.0, 0.8333, 0.43], ["Ga", 1.0, 0.3333, 0.43], ["N", 0.0, 0.5, 0.4164], ["N", 0.1667, 0.8333, 0.4164], ["N", 0.0, 0.0, 0.4164], ["N", 0.1667, 0.3333, 0.4164], ["N", 0.3333, 0.6667, 0.4164], ["N", 0.3333, 0.1667, 0.4164], ["N", 0.5, 0.5, 0.4164], ["N", 0.6667, 0.8333, 0.4164], ["N", 0.5, 0.0, 0.4164], ["N", 0.6667, 0.3333, 0.4164], ["N", 0.8333, 0.6667, 0.4164], ["N", 0.8333, 0.1667, 0.4164], ["Ga", 0.0, 0.5, 0.3749], ["Ga", 0.1667, 0.8333, 0.3749], ["Ga", 0.0, 0.0, 0.3749], ["Ga", 0.1667, 0.3333, 0.3749], ["Ga", 0.3333, 0.6667, 0.3749], ["Ga", 0.3333, 0.1667, 0.3749], ["Ga", 0.5, 0.5, 0.3749], ["Ga", 0.6667, 0.8333, 0.3749], ["Ga", 0.5, 0.0, 0.3749], ["Ga", 0.6667, 0.3333, 0.3749], ["Ga", 0.8333, 0.6667, 0.3749], ["Ga", 0.8333, 0.1667, 0.3749], ["N", 0.1667, 0.6667, 0.3613], ["N", 0.3333, 1.0, 0.3613], ["N", 0.1667, 0.1667, 0.3613], ["N", 0.3333, 0.5, 0.3613], ["N", 0.5, 0.8333, 0.3613], ["N", 0.5, 0.3333, 0.3613], ["N", 0.6667, 0.6667, 0.3613], ["N", 0.8333, 1.0, 0.3613], ["N", 0.6667, 0.1667, 0.3613], ["N", 0.8333, 0.5, 0.3613], ["N", 0.0, 0.8333, 0.3613], ["N", 1.0, 0.3333, 0.3613], ["H", 0.3333, 1.0, 0.3397], ["H", 0.1667, 0.1667, 0.3397], ["H", 0.3333, 0.5, 0.3397], ["H", 0.5, 0.8333, 0.3397], ["H", 0.6667, 0.6667, 0.3397], ["H", 0.6667, 0.1667, 0.3397], ["H", 0.8333, 0.5, 0.3397], ["H", 0.0, 0.8333, 0.3397], ["H", 1.0, 0.3333, 0.3397], ["Ga", 0.0081, 0.5025, 0.998], ["Ga", 0.1672, 0.8377, 0.0001], ["Ga", 0.9983, 0.0002, 0.0036], ["Ga", 0.1657, 0.3348, 0.0004], ["Ga", 0.3358, 0.6709, 0.0068], ["Ga", 0.335, 0.1691, 0.0016], ["Ga", 0.5033, 0.5015, 0.0034], ["Ga", 0.6691, 0.8297, 0.9973], ["Ga", 0.5021, 0.0084, 0.9969], ["Ga", 0.6712, 0.3376, 0.9987], ["Ga", 0.8362, 0.6649, 0.0035], ["Ga", 0.832, 0.1667, 0.9963], ["N", 0.1696, 0.6727, 0.0139], ["N", 0.3341, 0.0018, 0.0131], ["N", 0.1673, 0.1695, 0.0143], ["N", 0.3326, 0.5018, 0.0146], ["N", 0.5042, 0.839, 0.0122], ["N", 0.503, 0.3343, 0.0148], ["N", 0.6691, 0.6671, 0.0147], ["N", 0.8295, 0.9996, 0.0132], ["N", 0.6687, 0.1693, 0.0126], ["N", 0.8413, 0.5005, 0.0139], ["N", 0.0024, 0.8346, 0.0157], ["N", 0.0002, 0.3325, 0.0129], ["Ga", 0.1647, 0.667, 0.0556], ["Ga", 0.334, 1.0, 0.0546], ["Ga", 0.167, 0.1673, 0.0555], ["Ga", 0.3325, 0.4987, 0.0562], ["Ga", 0.5031, 0.8368, 0.0547], ["Ga", 0.5014, 0.3329, 0.0555], ["Ga", 0.6675, 0.6679, 0.0556], ["Ga", 0.8317, 0.0007, 0.0544], ["Ga", 0.6676, 0.1674, 0.0538], ["Ga", 0.8341, 0.4988, 0.0549], ["Ga", 0.0006, 0.8336, 0.0562], ["Ga", 0.9989, 0.3323, 0.0542], ["N", 0.0, 0.5, 0.0687], ["N", 0.1667, 0.8333, 0.0687], ["N", 0.0, 0.0, 0.0687], ["N", 0.1667, 0.3333, 0.0687], ["N", 0.3333, 0.6667, 0.0687], ["N", 0.3333, 0.1667, 0.0687], ["N", 0.5, 0.5, 0.0687], ["N", 0.6667, 0.8333, 0.0687], ["N", 0.5, 0.0, 0.0687], ["N", 0.6667, 0.3333, 0.0687], ["N", 0.8333, 0.6667, 0.0687], ["N", 0.8333, 0.1667, 0.0687], ["Ga", 0.0, 0.5, 0.1102], ["Ga", 0.1667, 0.8333, 0.1102], ["Ga", 0.0, 0.0, 0.1102], ["Ga", 0.1667, 0.3333, 0.1102], ["Ga", 0.3333, 0.6667, 0.1102], ["Ga", 0.3333, 0.1667, 0.1102], ["Ga", 0.5, 0.5, 0.1102], ["Ga", 0.6667, 0.8333, 0.1102], ["Ga", 0.5, 0.0, 0.1102], ["Ga", 0.6667, 0.3333, 0.1102], ["Ga", 0.8333, 0.6667, 0.1102], ["Ga", 0.8333, 0.1667, 0.1102], ["N", 0.1667, 0.6667, 0.1238], ["N", 0.3333, 1.0, 0.1238], ["N", 0.1667, 0.1667, 0.1238], ["N", 0.3333, 0.5, 0.1238], ["N", 0.5, 0.8333, 0.1238], ["N", 0.5, 0.3333, 0.1238], ["N", 0.6667, 0.6667, 0.1238], ["N", 0.8333, 1.0, 0.1238], ["N", 0.6667, 0.1667, 0.1238], ["N", 0.8333, 0.5, 0.1238], ["N", 0.0, 0.8333, 0.1238], ["N", 1.0, 0.3333, 0.1238], ["Ga", 0.1667, 0.6667, 0.1653], ["Ga", 0.3333, 1.0, 0.1653], ["Ga", 0.1667, 0.1667, 0.1653], ["Ga", 0.3333, 0.5, 0.1653], ["Ga", 0.5, 0.8333, 0.1653], ["Ga", 0.5, 0.3333, 0.1653], ["Ga", 0.6667, 0.6667, 0.1653], ["Ga", 0.8333, 1.0, 0.1653], ["Ga", 0.6667, 0.1667, 0.1653], ["Ga", 0.8333, 0.5, 0.1653], ["Ga", 0.0, 0.8333, 0.1653], ["Ga", 1.0, 0.3333, 0.1653], ["N", 0.0, 0.5, 0.1789], ["N", 0.1667, 0.8333, 0.1789], ["N", 0.0, 0.0, 0.1789], ["N", 0.1667, 0.3333, 0.1789], ["N", 0.3333, 0.6667, 0.1789], ["N", 0.3333, 0.1667, 0.1789], ["N", 0.5, 0.5, 0.1789], ["N", 0.6667, 0.8333, 0.1789], ["N", 0.5, 0.0, 0.1789], ["N", 0.6667, 0.3333, 0.1789], ["N", 0.8333, 0.6667, 0.1789], ["N", 0.8333, 0.1667, 0.1789], ["Ga", 0.0, 0.5, 0.2204], ["Ga", 0.1667, 0.8333, 0.2204], ["Ga", 0.0, 0.0, 0.2204], ["Ga", 0.1667, 0.3333, 0.2204], ["Ga", 0.3333, 0.6667, 0.2204], ["Ga", 0.3333, 0.1667, 0.2204], ["Ga", 0.5, 0.5, 0.2204], ["Ga", 0.6667, 0.8333, 0.2204], ["Ga", 0.5, 0.0, 0.2204], ["Ga", 0.6667, 0.3333, 0.2204], ["Ga", 0.8333, 0.6667, 0.2204], ["Ga", 0.8333, 0.1667, 0.2204], ["N", 0.1667, 0.6667, 0.234], ["N", 0.3333, 1.0, 0.234], ["N", 0.1667, 0.1667, 0.234], ["N", 0.3333, 0.5, 0.234], ["N", 0.5, 0.8333, 0.234], ["N", 0.5, 0.3333, 0.234], ["N", 0.6667, 0.6667, 0.234], ["N", 0.8333, 1.0, 0.234], ["N", 0.6667, 0.1667, 0.234], ["N", 0.8333, 0.5, 0.234], ["N", 0.0, 0.8333, 0.234], ["N", 1.0, 0.3333, 0.234], ["H", 0.3333, 1.0, 0.2557], ["H", 0.1667, 0.1667, 0.2557], ["H", 0.3333, 0.5, 0.2557], ["H", 0.5, 0.8333, 0.2557], ["H", 0.6667, 0.6667, 0.2557], ["H", 0.6667, 0.1667, 0.2557], ["H", 0.8333, 0.5, 0.2557], ["H", 0.0, 0.8333, 0.2557], ["H", 1.0, 0.3333, 0.2557], ["O", 0.9117, 0.1283, 0.8228], ["La", 0.3101, 0.2645, 0.8672], ["O", 0.7112, 0.0132, 0.7088], ["La", 0.1175, 0.2275, 0.7938], ["O", 0.1468, 0.3319, 0.6336], ["O", 0.3402, 0.201, 0.9628], ["O", 0.6819, 0.8146, 0.6323], ["La", 0.6363, 0.1321, 0.738], ["O", 0.1331, 0.6644, 0.7052], ["O", 0.7034, 0.4454, 0.9036], ["La", 0.4944, 0.217, 0.6705], ["O", 0.508, 0.4368, 0.6829], ["O", 0.513, 0.7628, 0.6807], ["O", 0.6504, 0.7954, 0.9595], ["O", 0.0839, 0.5947, 0.8996], ["O", 0.7965, 0.6126, 0.6349], ["O", 0.0893, 0.6574, 0.8032], ["La", 0.4705, 0.2064, 0.7997], ["O", 0.6801, 0.3407, 0.6326], ["La", 0.0565, 0.4308, 0.7133], ["La", 0.1168, 0.8306, 0.733], ["La", 0.2373, 0.5365, 0.9196], ["O", 0.1628, 0.831, 0.6356], ["O", 0.2337, 0.4716, 0.8071], ["O", 0.3422, 0.6425, 0.633], ["La", 0.7308, 0.5026, 0.7204], ["O", 0.3445, 0.0677, 0.8951], ["La", 0.8121, 0.7532, 0.779], ["La", 0.6893, 0.9866, 0.6611], ["O", 0.0869, 0.1241, 0.8829], ["La", 0.1273, 0.9832, 0.6665], ["La", 0.7063, 0.4884, 0.8526], ["O", 0.1897, 0.1351, 0.7046], ["O", 0.6076, 0.6023, 0.7473], ["O", 0.3801, 0.3601, 0.9183], ["La", 0.0091, 0.142, 0.9273], ["La", 0.3376, 0.3415, 0.7244], ["O", 0.3207, 0.9746, 0.6873], ["O", 0.6474, 0.1401, 0.8989], ["O", 0.8377, 0.1667, 0.9578], ["O", 0.9661, 0.5011, 0.6335], ["O", 0.0487, 0.9398, 0.7703], ["La", 0.9481, 0.0454, 0.7244], ["O", 0.8715, 0.4062, 0.8407], ["O", 0.4005, 0.7735, 0.9073], ["O", 0.4963, 0.0217, 0.9587], ["La", 0.5129, 0.5997, 0.6529], ["O", 0.5392, 0.7426, 0.8047], ["O", 0.2784, 0.4929, 0.8756], ["Si", 0.9879, 0.8337, 0.9528], ["Si", 0.8202, 0.4825, 0.6456], ["O", 0.4767, 0.4873, 0.9648], ["La", 0.4744, 0.5132, 0.7942], ["O", 0.6785, 0.4682, 0.7988], ["O", 0.9072, 0.6395, 0.7537], ["O", 0.072, 0.2626, 0.7453], ["Si", 0.3486, 0.344, 0.9516], ["La", 0.8777, 0.4094, 0.9288], ["Si", 0.005, 0.2016, 0.6457], ["O", 0.5443, 0.2636, 0.7212], ["La", 0.9085, 0.8905, 0.8713], ["O", 0.8581, 0.6871, 0.9646], ["La", 0.1898, 0.8321, 0.9073], ["O", 0.8149, 0.0037, 0.901], ["O", 0.0999, 0.8389, 0.8648], ["O", 0.9977, 0.0536, 0.6344], ["O", 0.3695, 0.9682, 0.8091], ["La", 0.1213, 0.889, 0.8174], ["La", 0.3238, 0.7392, 0.7934], ["O", 0.8652, 0.7746, 0.8271], ["O", 0.9928, 0.9739, 0.9648], ["O", 0.3478, 0.2985, 0.7724], ["O", 0.7681, 0.9259, 0.7605], ["La", 0.8715, 0.4462, 0.7875], ["O", 0.3309, 0.1732, 0.6362], ["O", 0.8478, 0.3662, 0.7382], ["O", 0.9659, 0.8272, 0.9191], ["O", 0.513, 0.0026, 0.6372], ["O", 0.8603, 0.1852, 0.6316], ["O", 0.6834, 0.693, 0.8854], ["O", 0.2355, 0.1437, 0.8236], ["La", 0.6182, 0.9436, 0.9285], ["O", 0.9674, 0.8537, 0.7046], ["O", 0.5232, 0.2396, 0.8467], ["O", 0.3068, 0.538, 0.7251], ["La", 0.1168, 0.5442, 0.8499], ["O", 0.4666, 0.8928, 0.755], ["La", 0.4948, 0.6914, 0.8592], ["La", 0.836, 0.1823, 0.8666], ["La", 0.4515, 0.0009, 0.8592], ["O", 0.6778, 0.1912, 0.7858], ["O", 0.9945, 0.3189, 0.9044], ["La", 0.6939, 0.9944, 0.8012], ["O", 0.6833, 0.3679, 0.961], ["O", 0.9803, 0.1968, 0.6793], ["O", 0.0597, 0.5171, 0.9611], ["O", 0.805, 0.4507, 0.6789], ["O", 0.635, 0.9628, 0.8501], ["O", 0.3241, 0.7514, 0.8444], ["O", 0.1351, 0.8395, 0.961], ["La", 0.518, 0.209, 0.9257], ["La", 0.2913, 0.7725, 0.667], ["O", 0.2024, 0.3396, 0.9606], ["La", 0.6707, 0.6067, 0.9289], ["La", 0.5356, 0.7592, 0.7301], ["O", 0.4956, 0.4843, 0.8423]]}, "definitions": "The barrier for holes is the channel's valence edge less the insulator's, and that for electrons is the insulator's conduction edge less the channel's. By our own rule, the glass's valence edge passes over one filled level for every 20 anions, which in oxides usually puts it 0.2 to 0.7 eV under the highest, and with nitrogen can put it further. Its conduction edge passes over up to as many empty levels that are spread over fewer than ten atoms.", "run_times": ["r²SCAN and HSE06 on the channel's crystal (4 atoms): 11 s on 16 vCPUs (Intel Xeon).", "melt, quench and vibrations of the glass with PET-MAD, 6 runs (97 atoms): 786 to 857 s each on 4 vCPUs (Intel Xeon).", "r²SCAN relaxation of the glass in the DFT code, 6 runs (97 atoms): 129 to 767 s each on 16 vCPUs (AMD EPYC, Intel Xeon).", "levels of the glass in the DFT code, once with HSE06 and twice with dielectric-dependent PBE0, 6 runs (97 atoms): 252 to 488 s each on 16 vCPUs (AMD EPYC, Intel Xeon).", "melt and quench of the insulator on the channel with PET-MAD, 10 runs (274 atoms): 619 to 1,466 s each on 16 vCPUs (AMD EPYC, Intel Xeon).", "r²SCAN relaxation of the stack in the DFT code, 10 runs (364 atoms): 584 to 950 s each on 16 vCPUs (AMD EPYC, Intel Xeon)."]}